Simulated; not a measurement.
{"material": "amorphous Ge₂₅Se₆₃Te₁₂", "family": "infrared chalcogenide glasses", "design": {"base": "Se", "second": "Te", "second_percent": 12, "third": "Ge", "third_percent": 25, "fourth": null, "fourth_percent": 0}, "nominal_atomic_percent": {"Ge": 25.0, "Se": 63.0, "Te": 12.0}, "method": "One cell of this glass, which learned potentials quenched from the melt and DFT then relaxed. One cell's values scatter about the glass's. The melts were cooled under a load, which was chosen to bring six trial glasses near their measured densities. So fast a quench leaves more disorder than a real glass has, and the composition may really crystallise or unmix. VASP then calculated the cells in r²SCAN+rVV10 at one k-point, without spin. A cell counts as relaxed if no force is over 0.15 eV/Å. A learned potential proposes how the ions follow a strain or a field, and directions in which it slides are pinned. That can leave one cell's modulus a fifth too high. The moduli are Voigt's averages, an upper bound. Neighbours are counted within 0.4 Å of the sum of their covalent radii but not across four-membered rings, and their means are over the atoms. The mean bond length averages each kind of bond's median. The formation energy is from the elements' crystals and molecules, whose runs had their own cutoff and k-meshes, with no correction. The electrons' responses are plain r²SCAN's. The spectrum is of independent electrons on a finer mesh, with the empty bands raised by HSE06's shift. Tauc's line is fitted where α is 100,000 to 400,000 per cm. The index is at 1550 nm, from that spectrum alone. The index leaves out the defects' absorption, below the Tauc gap or under 0.25 eV in r²SCAN. A nearly gapless cell's index can be a fifth from the others'.", "check_against_measurements": {"summary": "Against measurements on chalcogenide films and glasses, this method's mean error, and its root-mean-square error in a change, were: density 3% low and 4% (32 cases, and 1 with no value); Young's modulus 14% low and 20% (32 cases); index 7% high and 11% (18 cases); dielectric constant κ 4% high and 24% (8 cases, and 2 with no value); Tauc gap 22% low and 29% (27 cases). Over amorphous materials of all sorts, they were 1% high and 2% for 50 bond lengths, and 1% high and 13% for 53 coordination numbers. Between like materials the Tauc gap did no better than predicting no change. There were too few cases to judge dielectric constant κ. No formation energy or thermal conductivity was compared.", "properties": {"density": {"bar": "met", "least_change_taken_as_resolved": "10%"}, "Young's modulus": {"bar": "missed, with an error in a change of 20%, against a bar of 13% and 44% for predicting no change", "least_change_taken_as_resolved": "22%"}, "refractive index": {"bar": "missed, with an error in a change of 11%, against a bar of 3.5% and 22% for predicting no change", "least_change_taken_as_resolved": "13%"}, "mean bond length": {"bar": "missed, with an error in a change of 2.7% among films, against a bar of 2% and 22% for predicting no change", "least_change_taken_as_resolved": "4%"}, "mean coordination number": {"bar": "missed, with an error in a change of 13% (15% among films), against a bar of 10% and 69% for predicting no change", "least_change_taken_as_resolved": "17%"}}, "failed": {"Tauc gap, between like materials": "an error in a change of 29%, against a bar of 9% and 24% for predicting no change"}}, "atoms_in_the_cell": {"Ge": 25, "Se": 63, "Te": 12}, "density_g_per_cm3": 4.528, "youngs_modulus_gpa": 18.931, "mean_coordination": 2.52, "mean_bond_length_angstrom": 2.423, "formation_energy_ev_per_atom": -0.142, "static_dielectric_constant": 11.103, "refractive_index": 2.738, "tauc_gap_ev": 1.294, "bulk_modulus_gpa": 14.35, "shear_modulus_gpa": 7.394, "electronic_dielectric_constant": 7.265, "hse06_gap_between_levels_at_gamma_ev": 1.311, "failures": [], "structure_from_the_learned_potential": {"cubic_cell_side_angstrom": 14.567, "positions_angstrom": {"Ge": [[6.318, 8.683, 9.075], [12.18, 11.93, 6.61], [6.254, 5.116, 14.218], [0.112, 5.841, 3.843], [11.681, 0.258, 10.808], [14.525, 5.659, 8.282], [6.204, 2.101, 12.022], [3.312, 4.324, 12.123], [11.268, 9.669, 13.457], [12.263, 1.051, 7.383], [2.882, 8.308, 3.873], [0.149, 9.614, 12.912], [9.295, 0.586, 13.492], [6.626, 8.406, 3.305], [9.603, 9.972, 8.078], [9.664, 6.531, 14.478], [2.489, 12.214, 12.824], [7.048, 11.584, 3.416], [11.38, 4.613, 7.119], [5.427, 1.529, 8.167], [8.308, 0.39, 2.798], [3.293, 3.592, 8.488], [9.163, 7.949, 11.153], [0.979, 2.175, 3.133], [8.076, 4.341, 2.599]], "Se": [[5.946, 0.435, 2.686], [6.803, 7.564, 11.119], [6.948, 0.503, 13.608], [10.235, 6.105, 12.192], [4.568, 7.666, 2.318], [11.718, 6.725, 5.962], [14.29, 0.852, 8.629], [6.741, 7.109, 7.378], [12.407, 2.889, 5.853], [7.071, 1.453, 9.907], [6.043, 10.02, 5.009], [5.524, 12.798, 2.033], [7.383, 7.19, 0.066], [6.321, 14.496, 6.677], [8.701, 13.079, 4.292], [9.367, 9.878, 5.706], [11.143, 11.657, 8.715], [0.982, 3.899, 12.25], [14.522, 11.631, 6.88], [14.186, 10.596, 0.449], [11.652, 10.12, 5.155], [9.217, 9.986, 12.363], [2.661, 13.111, 7.232], [8.769, 2.465, 3.959], [13.575, 4.323, 1.007], [9.892, 4.43, 1.024], [1.908, 4.302, 3.68], [2.8, 10.686, 4.246], [7.363, 4.138, 12.358], [3.284, 1.318, 9.149], [12.481, 4.872, 9.22], [0.575, 0.723, 4.973], [0.872, 7.768, 2.707], [3.209, 10.721, 14.546], [0.903, 7.265, 9.709], [3.065, 7.006, 5.915], [9.89, 14.337, 1.086], [4.106, 5.156, 10.065], [1.201, 10.941, 11.277], [12.766, 8.919, 11.725], [10.066, 13.459, 11.952], [10.341, 7.953, 9.095], [12.413, 1.798, 12.453], [4.073, 9.316, 9.585], [1.062, 13.972, 13.562], [4.99, 3.46, 6.837], [14.065, 6.934, 6.168], [7.891, 9.911, 1.954], [1.265, 7.57, 13.443], [11.731, 14.052, 5.646], [2.809, 1.182, 1.964], [10.21, 2.623, 12.626], [6.019, 3.764, 1.568], [7.57, 10.714, 9.023], [1.161, 3.809, 7.463], [3.949, 2.118, 12.717], [13.59, 13.637, 10.01], [4.082, 5.937, 13.703], [4.284, 13.12, 11.54], [11.19, 8.16, 0.761], [9.068, 4.038, 7.072], [10.52, 1.252, 8.977], [13.673, 2.074, 1.65]], "Te": [[5.105, 12.461, 7.603], [0.326, 11.198, 4.343], [8.084, 6.391, 4.242], [12.278, 5.332, 2.97], [12.274, 12.004, 13.982], [2.933, 14.272, 4.926], [6.225, 11.89, 12.629], [1.442, 13.626, 1.479], [2.413, 8.845, 7.567], [4.874, 9.516, 12.969], [14.239, 6.14, 12.03], [7.764, 5.219, 8.883]]}}, "structure_relaxed_by_dft": {"cubic_cell_side_angstrom": 14.506, "positions_angstrom": {"Ge": [[6.398, 8.761, 8.856], [12.405, 11.78, 6.609], [6.103, 4.996, 14.219], [0.053, 6.038, 4.269], [11.662, 0.13, 10.846], [14.328, 5.604, 8.245], [6.021, 1.996, 11.91], [3.14, 4.169, 12.137], [11.12, 9.543, 13.474], [12.257, 0.942, 7.434], [2.873, 8.447, 3.755], [0.042, 9.448, 12.98], [9.118, 0.536, 13.381], [6.556, 8.371, 3.127], [9.767, 9.864, 8.034], [9.548, 6.39, 14.43], [2.386, 12.089, 12.877], [7.133, 11.531, 3.262], [11.11, 4.483, 7.114], [5.458, 1.729, 7.996], [8.238, 0.443, 2.758], [3.161, 3.617, 8.451], [9.006, 7.901, 11.1], [0.911, 2.454, 3.223], [8.106, 4.301, 2.606]], "Se": [[5.882, 0.383, 2.462], [6.617, 7.573, 10.942], [6.777, 0.354, 13.44], [10.063, 6.032, 12.123], [4.461, 7.693, 2.136], [11.057, 6.428, 5.887], [14.246, 0.812, 8.77], [6.915, 7.099, 7.277], [12.323, 2.796, 5.932], [6.986, 1.444, 9.827], [6.108, 10.025, 4.852], [5.77, 12.687, 1.708], [7.257, 7.073, 0.035], [6.518, 0.355, 6.398], [8.701, 13.072, 4.216], [9.576, 9.851, 5.659], [11.461, 11.363, 8.731], [0.802, 3.747, 12.273], [0.249, 11.632, 6.816], [13.999, 10.373, 0.584], [11.85, 10.038, 5.088], [9.054, 9.89, 12.386], [3.044, 13.108, 6.785], [8.723, 2.442, 4.018], [13.56, 4.649, 1.233], [9.916, 4.326, 1.039], [1.845, 4.487, 4.047], [2.865, 10.843, 4.021], [7.13, 4.063, 12.297], [3.299, 1.288, 8.848], [12.294, 4.829, 9.214], [0.707, 0.797, 4.928], [0.71, 7.911, 2.954], [3.172, 10.562, 0.039], [0.88, 6.933, 9.923], [3.675, 7.215, 5.646], [9.808, 14.344, 1.035], [4.012, 5.064, 10.139], [1.122, 10.753, 11.349], [12.621, 8.788, 11.725], [10.017, 13.281, 11.973], [10.27, 7.793, 9.086], [12.216, 1.803, 12.447], [4.322, 9.865, 8.621], [0.969, 13.805, 13.725], [4.916, 3.763, 6.846], [14.326, 7.184, 6.444], [7.833, 9.856, 1.728], [1.015, 7.324, 13.578], [11.802, 13.883, 5.679], [2.759, 1.829, 1.807], [9.991, 2.559, 12.453], [6.012, 3.696, 1.675], [7.769, 10.735, 8.935], [0.973, 3.651, 7.57], [3.746, 1.911, 12.539], [13.644, 13.505, 10.156], [3.837, 5.643, 13.881], [4.114, 12.932, 11.44], [11.087, 7.992, 0.8], [8.87, 3.672, 7.362], [10.471, 0.986, 8.985], [13.44, 2.411, 1.925]], "Te": [[5.542, 12.637, 7.199], [0.475, 11.534, 4.219], [8.178, 6.483, 4.069], [12.169, 5.542, 3.415], [12.184, 11.854, 14.007], [3.203, 0.154, 4.695], [6.068, 11.525, 12.313], [2.115, 13.885, 1.572], [2.413, 8.372, 7.511], [4.662, 9.278, 12.873], [14.017, 6.004, 11.997], [7.688, 5.214, 8.957]]}}, "run_times": ["melt and quench on a learned NEP in LAMMPS, and an anneal on PET-MAD-S 1.6, 6 runs (100 atoms): 994 to 1,171 s each on 4 vCPUs (AMD EPYC).", "r²SCAN+rVV10 relaxation in VASP, 6 runs (100 atoms): 483 to 2,038 s each on 16 vCPUs (AMD EPYC, Intel Xeon).", "r²SCAN response to a field in VASP, 4 runs (100 atoms): 1,156 to 2,540 s each on 16 vCPUs (AMD EPYC, Intel Xeon).", "r²SCAN+rVV10 force constants in VASP, 4 runs (100 atoms): 408 to 561 s each on 16 vCPUs (Intel Xeon).", "r²SCAN+rVV10 elastic constants in VASP, 6 runs (100 atoms): 883 to 1,771 s each on 16 vCPUs (AMD EPYC, Intel Xeon).", "HSE06 levels in VASP, 4 runs (100 atoms): 169 to 260 s each on 16 vCPUs (AMD EPYC, Intel Xeon).", "r²SCAN optical spectrum in VASP, 4 runs (100 atoms): 390 to 1,005 s each on 16 vCPUs (AMD EPYC, Intel Xeon)."]}